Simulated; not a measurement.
{"formula": "Sc5SiS4", "space_group": "I4/m", "property": "relaxed structure and formation energy", "method": {"name": "r²SCAN", "program": "dft", "known_error": "On compounds other than oxides and halides in our tests, it missed measured formation enthalpies by 0.06 eV per atom and volumes by 1.6% on average. Its competing phases and elements may have used any of our builds. Put on one zero, their energies agreed within 0.13 meV per atom in nine of ten, but about one magnetic run in fifty ended in another state."}, "notes": ["A learned potential took the relaxation's first steps, and DFT finished it. No distortion of lower symmetry was looked for, except any that an order of spins or orbitals brings, so the crystal may be unstable against one.", "The hull is built from a list of measured and predicted phases of these elements, in the same method. Most of those were relaxed by a learned potential and then loosely by DFT, which in a few left the potential's cell as it was.", "In our tests the cohesive energies of 22 transition metals missed by 0.4 eV per atom on average, and a compound carries its elements' errors in proportion.", "The states at the Fermi level are averaged over about 0.1 eV.", "A label such as Sc1 counts that element's sites, in the structure's order.", "The formation energy is relative to hcp Sc (ferromagnetic in r²SCAN, unlike the real metal; the moments lower that metal by about 40 meV per Sc atom), diamond Si and orthorhombic S₈.", "Our list of phases has no other structure of this formula, so none was compared."], "values": {"formation_energy_eV_per_atom": -1.876, "energy_above_hull_meV_per_atom": 2, "cohesive_energy_eV_per_atom": 5.54, "band_gap_eV": 0.0, "states_at_fermi_level_per_eV_per_atom": 0.4, "unenhanced_sommerfeld_coefficient_mJ_per_K2_per_mol_of_atoms": 0.95, "density_g_per_cm3": 3.46, "volume_Å3_per_atom": 18.3, "magnetic_order": "none", "dimensions_of_bonding": 3, "is_polar": false, "nearest_neighbours_Å": {"Sc–Si": 2.6, "Sc–S": 2.62}, "neighbours": {"Sc1": "2 Si at 2.63 Å and 4 S at 2.65 Å", "Sc2": "1 Si at 2.60 Å and 5 S (1 at 2.62, 2 at 2.63 and 2 at 2.66 Å)", "Si": "6 Sc (4 at 2.60 and 2 at 2.63 Å) [octahedron]", "S": "6 Sc at 2.62 to 2.66 Å"}, "shortest_distances_of_other_pairs_Å": {"Sc–Sc": 3.68}, "lowest_mixture_of_other_formulas": [{"formula": "Sc4SiS3", "space_group": "I4/mmm", "share_of_atoms": 0.8, "formation_energy_eV_per_atom": -1.817, "structure_is_by_analogy": true}, {"formula": "ScS", "space_group": "P6_3/mmc", "share_of_atoms": 0.2, "formation_energy_eV_per_atom": -2.123, "structure_is_by_analogy": true}], "energy_above_that_mixture_meV_per_atom": 2}, "structure": {"cell": {"a": 8.34, "c": 5.26}, "sites": [["Sc", "2a", 0, 0, 0], ["Sc", "8h", 0.2035, 0.4022, 0], ["Si", "2b", 0, 0, 0.5], ["S", "8h", 0.0995, 0.6981, 0]], "relaxed_in": "r²SCAN", "before_relaxation": {"source": "a calculated one from the Alexandria database", "space_group": "I4/m", "cell": {"a": 8.351, "c": 5.259}, "sites": [["Sc", "2a", 0, 0, 0], ["Sc", "8h", 0.2023, 0.4019, 0], ["Si", "2b", 0, 0, 0.5], ["S", "8h", 0.0997, 0.6986, 0]]}}, "notes_on_the_results": {"notes": ["Through its 4 S, Sc1 shares edges with 4 Sc, and corners with 12 Sc (Sc–S–Sc 89 to 179°). Through its 5 S, Sc2 shares edges with 8 Sc, and corners with 9 Sc (Sc–S–Sc 89 to 180°). That count leaves out Si.", "The relaxed crystal is itself among the listed phases, one from Alexandria.", "No lower state came from starting with parallel or opposed spins."]}, "run_times": {"relaxation_and_ground_state": ["The learned potential PET-MAD, first guess at the structure, which DFT may not use (10 atoms): 11 s on 4 vCPUs (Intel Xeon).", "r²SCAN single point, 8 runs: from 5 s (10 atoms, 256 k-points, light settings) to 73 s (20 atoms, 90 k-points, spin-polarised, light settings) on 4 vCPUs, summing to 2.8 min.", "r²SCAN single point, 4 runs: from 6 s (10 atoms, 180 k-points, spin-polarised, light settings) to 32 s (20 atoms, 128 k-points, spin-polarised, light settings) on 16 vCPUs, summing to 52 s.", "r²SCAN single point (20 atoms, 90 k-points, spin-polarised, light settings): 3 s on one H100 GPU.", "r²SCAN relaxation (10 atoms, 256 k-points, 5 steps): 11 s on 4 vCPUs (AMD EPYC 9R45).", "r²SCAN relaxation (10 atoms, 500 k-points, 3 steps): 10 s on 16 vCPUs (Intel Xeon).", "r²SCAN single point with band energies (10 atoms, 256 k-points, bands at 191 k-points): 11 s on 16 vCPUs (Intel Xeon).", "Together these used 32 vCPU-minutes and 3 s of an H100."]}}